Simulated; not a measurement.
{"formula": "LiY2Si2", "space_group": "P4/mbm", "property": "optical response and colour of a metal", "method": {"name": "r²SCAN", "program": "dft", "known_error": "In our tests on 21 metals, its reflectance near 633 nm missed the measured one by 4 percentage points in the median, but by 19 to 28 in copper, TiN and AuAl₂, and in an earlier test by 38 in VN."}, "notes": ["The spectrum is that of independent particles, without local fields or spin–orbit coupling. The free electrons' damping isn't calculated, but taken as 0.1 eV. The transitions between bands are smeared by 0.1 eV, and their lifetimes, which would smooth peaks and dips, are left out."], "caution": "Some of these results are doubtful; see the notes after them.", "values": {"unscreened_plasma_energy_of_free_electrons_eV": null, "reflectance_percent": null, "colour_CIELAB": null}, "structure": {"cell": {"a": 7.215, "c": 4.147}, "sites": [["Li", "2a", 0, 0, 0], ["Y", "4h", 0.1787, 0.6787, 0.5], ["Si", "4g", 0.3825, 0.8825, 0]], "relaxed_in": "r²SCAN", "starting_structure": "a calculated one from the Materials Project"}, "ground_state": {"method": "r²SCAN", "program": "dft", "energy_above_hull_meV_per_atom": 53, "magnetic_order": "ferromagnetic"}, "notes_on_the_results": {"notes": ["The DFT code's run for the spectrum lost most of the crystal's weak moments, so these figures aren't those of its magnetic state. They aren't given as values.", "The free electrons' plasma energy is 2.97 eV (3.3 across c and 2.2 along c). The plasmon is given for light polarised across c, where the crystal conducts best. That polarisation's ε₁ first rises through zero at 1.01 eV, but with an ε₂ of 15 that is too damped to count as a plasmon. The lowest zero that is sharp, or has little loss, is the plasmon at 14.56 eV.", "The transitions between bands give a mean ε₂ of 42 at 0.5 eV, 12 at 1 eV, 15 at 2 eV, 9.4 at 3 eV and 7.8 at 5 eV. Up to 8 eV, it has local peaks of 15 at 2.0 eV and 12 at 3.6 eV. For light polarised across c, their ε₂ is already over 1 at 0.3 eV, the lowest energy that is looked at, so no onset is given. A clear window, in which it stays under 1 just above the plasmon, is looked for only where the plasmon lies under 5 eV.", "At 633 nm (1.96 eV) the mean ε is 6.0 + 15i, which carries no surface plasmon at this wavelength, so that the quality −ε₁/ε₂ counts as 0, and a flat surface reflects 44%, as a mean over polarisations. By axis it reflects 46% across c and 38% along c, a contrast of 8 points.", "It reflects 43% at 450 nm, 43% at 550 nm and 43% at 650 nm, with a dip to 37% at 392 nm. In daylight that is a lightness L* of 72, with a* = 0 (red is positive and green negative) and b* = 0 (yellow is positive and blue negative), for a chroma of 0.", "An opaque piece absorbs 54% of sunlight (AM1.5G), and a free film 10 nm thick, with its ε averaged over directions, would pass 32% of daylight.", "A sphere of it in water, far smaller than the wavelength, has a cross-section for absorption, in μm² for each μm³, of 16 from 400 to 700 nm and 8.6 from 700 to 1350 nm, as means over photon energy. Between 0.5 and 5 eV its most prominent peak is at 1.20 eV, where it is 11 and ε is −2.0 + 6.4i for the polarisation that absorbs most. By 5 eV it has risen further, to 61. The sphere's plasmon needs ε₁ near −3.5 and a small ε₂.", "From 800 to 2500 nm the transitions between bands give a mean ε₂ of 17. Within that range their ε₂ is 42 at 0.5 eV, 21 at 0.75 eV, 12 at 1 eV, 11 at 1.25 eV and 11 at 1.5 eV.", "From 2.64 eV to 2.94 eV, ε₁ is negative for one polarisation and positive for another, and that is the widest of several such stretches. But to count as hyperbolic it has to be larger in size than ε₂ in both, and no such range is 0.05 eV wide. Within that stretch it comes nearest at 2.80 eV, where ε is −0.57 + 11i across c and 4.9 + 10i along c.", "The remaining notes are on the crystal's structure and ground state.", "DFT often gives a metal weak moments that the real one lacks, so this one's may not be real."]}, "run_times": {"this_property": ["r²SCAN single point with independent-particle optics (10 atoms, 400 k-points, 82 empty bands, spin-polarised): 9.2 min on 16 vCPUs (AMD EPYC)."]}}